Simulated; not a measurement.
{"subject": "Diffusion of one F adatom on Ni(100)", "series": ["Adatoms on Ni(100), in which the adatom changes", "F adatoms on metals' fcc (100) faces, in which the substrate's metal changes"], "substrate": "The cell has Ni₈₀ and one adatom, in 10.05 × 10.05 Å at 90°, and is 23.0 Å high. It was cut from the fcc crystal (a = 3.554 Å in RPBE), with close-packed rows along x, and its lowest 32 atoms are held. In RPBE the slab's moments of over 0.3 μB are all parallel. The clean slab was relaxed in each semilocal method, also from one random shake, which found nothing lower by over 0.02 eV. No other reconstruction was tried, whatever the real face does.", "method": {"RPBE": "Plane-wave PAW in the DFT code, with a cutoff of 510 eV (the middle of a smooth one), 3 × 3 k-points centred on Γ, Gaussian smearing of 0.15 eV extrapolated to zero, and a dipole correction. Spin is collinear, with a free moment. Each site and saddle is converged to 0.03 eV/Å on DFT's own forces, and each saddle's DFT curvature along its path is negative or nearly zero, unless a doubt says otherwise. Forces had an SCF tolerance of 1e-6 eV an atom, which is looser than the default. Each energy had the default, and the program's search for lower electronic states. In a magnetic slab that search keeps the order of the slab's moments.", "r²SCAN+rVV10": "Converged in the same way at its own lattice constant (-2.5%), with a cutoff of 570 eV. Its points began at RPBE's, and it had no search of its own for other sites or paths.", "search": "The learned potential PET-MAD-S v1.6.0, corrected to this case's 9 RPBE points, proposed the structures. From 5 unlike places it found 1 site and traced 1 path between sites. Exchange with the surface's atoms isn't covered. Every energy here is DFT's, but which sites a saddle joins, and the stability of each point in other directions, rest on that corrected potential.", "left_out": "The energies have no zero-point or thermal part, and no spin–orbit coupling. The cell is neutral, and the surface has no defects but those named."}, "known_errors": ["Against 87 measured barriers on flat faces, mostly of metals, r²SCAN+rVV10's median error is 26% (0.08 eV), more often too high than too low, which misses our mark of 20%. Between cases that share an adatom or a substrate and differ by over 0.1 eV, it has the right order in 169 of 186 pairs, with a mean error of 47% of the mean difference. The measurements have errors too, and those of different laboratories sometimes differ severalfold. On the 67 that all three have, the median errors are 25% in r²SCAN+rVV10, 26% in PBEsol and 19% in RPBE.", "Against 26 measured adsorption energies of metal atoms, nearly all on metals, r²SCAN+rVV10's median error is 26% (0.53 eV; always guessing the measured median gives 15%), and it binds too strongly in 21. That misses our mark of 10%.", "A harder search from other starts, begun on another potential, was made for 24 random cases of this sort. It changed none of 31 barriers by over 0.03 eV, and 2 more had a value in only one of the searches. Rearranged structures are only met by chance, and it met one over 0.1 eV below the usual search's lowest in 1 of those cases. In one its lowest site was 1.6 eV (20%) higher.", "In 15 random cases on flat metals, two more layers with a finer k-mesh and more vacuum changed barriers by a mean of 0.01 eV (2% of their mean size) and at most 0.03 eV, and adsorption energies by a mean of 0.04 eV (1% or less of their mean size) and at most 0.14 eV. In 1 case the larger cell gave no barrier. In one more the two cells' lowest sites were unlike structures, 2.8 eV apart.", "In 11 random cases on flat metals, a wider cell changed barriers by a mean of 0.01 eV (3% of their mean size) and at most 0.07 eV, and adsorption energies by a mean of 0.04 eV (1% of their mean size) and at most 0.11 eV. In one more the two cells' lowest sites were unlike structures, 1.1 eV apart."], "meanings": "An adsorption energy is from the clean slab and the free atom, and is negative where the atom binds. A barrier for hopping is the highest saddle on the lowest route that was found from the adatom's lowest site to a copy of it, less that site's energy. A structure counts as rearranged, and not as a site, if an atom of the slab has left its place, or if the adatom lies over 2 Å below where it would touch the slab from above (by covalent radii).", "energies_eV": {"barrier for hopping, in the easiest direction": {"RPBE": 0.15, "r²SCAN+rVV10": 0.046}, "adsorption energy": {"RPBE": -3.903, "r²SCAN+rVV10": -4.509}}, "rates_per_second": {"about": "At 25, 100, 250 and 400 °C, for crossing one copy of that saddle from the site that its barrier counts from, by transition-state theory with no tunnelling or recrossing. Every method takes RPBE's prefactors, which treat the adatom alone, on a held slab, as a quantum harmonic oscillator. The prefactors haven't been checked against measurements, and an error of 0.1 eV in a barrier changes a rate 49-fold at 25 °C and 5.6-fold at 400 °C.", "hopping, in the easiest direction": {"prefactor": "6.4e12, 6.3e12, 6.1e12, 6.1e12 (from vibrations of 2.6, 7.0 and 10.7 THz at the site, and 3.5 and 9.3 THz across the saddle)", "RPBE": "1.9e10, 5.9e10, 2.2e11, 4.6e11", "r²SCAN+rVV10": "1.1e12, 1.5e12, 2.2e12, 2.7e12"}}, "routes_in_RPBE": {"barrier for hopping, in the easiest direction": "Routes of this height span the whole plane. On the corrected potential one of them has 2 moves, of 1.7 and 1.8 Å, and advances by (0.0, 2.5) Å."}, "sites_and_saddles_in_RPBE": {"lowest site": {"place": "a bridge", "nearest_neighbours_A": "2 Ni at 1.97", "height_over_the_clean_slab's_outermost_atom_A": 1.58, "most_displaced_atom_of_the_slab": "Ni, by 0.13 Å", "adatom's_Bader_charge_e": -0.67, "adatom's_Hirshfeld_moment_muB_along_the_top_layer's": 0.07, "change_in_the_work_function_eV": 0.25, "atoms_around_the_adatom_A": "F 0.00 0.00 0.00; Ni -1.31 0.00 -1.47; Ni 1.31 0.00 -1.47; Ni -1.27 -2.55 -1.60; Ni 1.27 -2.55 -1.60; Ni -1.27 2.56 -1.60; Ni 1.27 2.56 -1.60; Ni 0.00 -1.25 -3.27; Ni 0.00 1.25 -3.27; Ni -3.79 0.00 -1.59; Ni 3.79 0.00 -1.59"}, "saddle of the hop": {"energy_over_the_lowest_site_eV": 0.15, "place": "0.4 Å from a fourfold hollow", "nearest_neighbours_A": "1 Ni at 2.00, 2 Ni at 2.27", "height_over_the_clean_slab's_outermost_atom_A": 1.41, "most_displaced_atom_of_the_slab": "Ni, by 0.11 Å", "adatom's_Bader_charge_e": -0.69, "adatom's_Hirshfeld_moment_muB_along_the_top_layer's": 0.07, "change_in_the_work_function_eV": 0.17, "adatom's_rough_share_of_the_motion_along_the_path": 0.91, "atoms_around_the_adatom_A": "F 0.00 0.00 0.00; Ni 1.04 1.04 -1.35; Ni -1.55 0.97 -1.36; Ni 0.97 -1.55 -1.36; Ni -1.60 -1.60 -1.42; Ni -0.28 -0.28 -3.12; Ni 2.23 -0.27 -3.12; Ni -0.27 2.23 -3.12; Ni 0.98 3.53 -1.42; Ni 3.53 0.98 -1.42; Ni -1.53 3.50 -1.42; Ni 3.50 -1.53 -1.42; Ni -2.79 -0.29 -3.13; Ni -0.29 -2.79 -3.13"}}, "clean_surface": {"work_function_eV": {"RPBE": 4.72, "r²SCAN+rVV10": 5.06}, "top_layer's_d_band_centre_from_the_Fermi_level_eV": {"RPBE": {"Ni": -1.35}}, "largest_Hirshfeld_moment_of_an_atom_muB": {"RPBE": 0.76, "r²SCAN+rVV10": 0.79}}, "free_atom": {"moment_muB": {"RPBE": 1.0, "r²SCAN+rVV10": 1.0}}, "run_times": ["r²SCAN+rVV10 relaxation of a bulk metal in the DFT code (1 atoms): 9 s on 8 vCPUs (AMD EPYC).", "r²SCAN+rVV10 relaxation of a clean slab (80 atoms): 512 s on 16 vCPUs (AMD EPYC).", "RPBE relaxation of a bulk metal in the DFT code (1 atoms): 8 s on 8 vCPUs (AMD EPYC).", "RPBE relaxation of a clean slab, 2 runs (80 atoms): 27 to 224 s each on 16 vCPUs (AMD EPYC).", "search for sites and paths on the learned potential PET-MAD-S v1.6.0 (81 atoms): 132 s on 8 vCPUs (AMD EPYC).", "RPBE single points that steer the search in the DFT code, 3 runs (81 atoms): 12 to 16 s each on one H100.", "search for sites and paths on the learned potential PET-MAD-S v1.6.0, corrected to the DFT points so far, 2 runs (81 atoms): 92 to 111 s each on 8 vCPUs (Intel Xeon).", "RPBE points that settle a minimum, and its search for lower states, in the DFT code (81 atoms): 37 s on one H100.", "RPBE points that settle a saddle, and its search for lower states, in the DFT code (81 atoms): 48 s on one H100.", "RPBE single point of a clean slab, with the search for lower states, in the DFT code (80 atoms): 275 s on 16 vCPUs (AMD EPYC).", "RPBE states of a free atom in the DFT code (1 atoms): 22 s on 8 vCPUs (AMD EPYC 9755).", "RPBE single points for the adatom's vibrations in the DFT code, 2 runs (81 atoms): 32 to 34 s each on one H100.", "r²SCAN+rVV10 single point of a clean slab, with the search for lower states, in the DFT code (80 atoms): 42 s on one H100.", "r²SCAN+rVV10 states of a free atom in the DFT code (1 atoms): 36 s on 8 vCPUs (AMD EPYC).", "r²SCAN+rVV10 points that settle a minimum, and its search for lower states, in the DFT code (81 atoms): 62 s on one H100.", "r²SCAN+rVV10 points that settle a saddle, and its search for lower states, in the DFT code (81 atoms): 176 s on one H100."]}